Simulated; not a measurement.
{"formula": "BaThN2", "space_group": "P6_3/mmc", "property": "relaxed structure and formation energy", "method": {"name": "r²SCAN", "program": "our DFT code", "known_error": "On compounds other than oxides and halides in our tests, it missed measured formation enthalpies by 0.06 eV per atom and volumes by 1.6% on average. Its competing phases and elements may have used any of our builds. Put on one zero, their energies agreed within 0.13 meV per atom in nine of ten, but about one magnetic run in fifty ended in another state."}, "notes": ["A learned potential took the relaxation's first steps, and DFT finished it. No distortion of lower symmetry was looked for, except any that an order of spins or orbitals brings, so the crystal may be unstable against one.", "The values with spin–orbit coupling rest on a further run, with no atom moved. All the others leave it out. In our tests on ThN and ThTe, the coupling raised the formation energy by 0.01 eV per atom in our DFT code, but by 0.06 and 0.03 in VASP.", "The hull is built from a list of measured and predicted phases of these elements, in the same method. Most of those were relaxed by a learned potential and then loosely by DFT, which in a few left the potential's cell as it was.", "In our tests the cohesive energies of Th to Cm missed by up to 1 eV per atom.", "The formation energy is relative to bcc Ba, fcc Th and N₂ molecules.", "Our list of phases has no other structure of this formula, so none was compared.", "The relaxed crystal is itself among the listed phases, one from the Materials Project.", "Thorium has no stable isotope, so this crystal is radioactive."], "caution": "Some of these results are doubtful; see the notes after them.", "values": {"formation_energy_eV_per_atom": -1.425, "energy_above_hull_meV_per_atom": 0, "cohesive_energy_eV_per_atom": 5.81, "band_gap_eV": 0.67, "gap_is_direct": false, "least_direct_gap_eV": 0.93, "density_g_per_cm3": 8.4, "volume_Å3_per_atom": 19.64, "magnetic_order": "none", "formation_energy_with_spin_orbit_eV_per_atom": -1.428, "band_gap_with_spin_orbit_eV": 0.61, "least_direct_gap_with_spin_orbit_eV": 0.68, "dimensions_of_bonding": 3, "is_polar": false, "nearest_neighbours_Å": {"Th–N": 2.51, "Ba–N": 2.92}, "neighbours": {"Ba": "6 N at 2.92 Å [BaN₆ trigonal prism]", "Th": "6 N at 2.51 Å and 6 Th at 3.75 Å [ThN₆ octahedron, angles 83 to 97°]", "N": "3 Th at 2.51 Å and 3 Ba at 2.92 Å"}, "shortest_distances_of_other_pairs_Å": {"Ba–Ba": 3.75, "Ba–Th": 3.88}, "lowest_mixture_of_other_formulas": [{"formula": "Th3N4", "space_group": "R-3m", "share_of_atoms": 0.583, "formation_energy_eV_per_atom": -1.84, "structure_is_from": "the Materials Project"}, {"formula": "Ba12N7", "space_group": "P2/m", "share_of_atoms": 0.372, "formation_energy_eV_per_atom": -0.624, "structure_is_from": "our own calculations"}, {"formula": "BaN2", "space_group": "C2/c", "share_of_atoms": 0.044, "formation_energy_eV_per_atom": -0.68, "structure_is_from": "the Materials Project"}], "energy_above_that_mixture_meV_per_atom": -89}, "structure": {"cell": {"a": 3.754, "c": 12.872}, "sites": [["Ba", "2c", "1/3", "2/3", 0.25], ["Th", "2a", 0, 0, 0], ["N", "4f", "1/3", "2/3", 0.5981]], "relaxed_in": "r²SCAN", "before_relaxation": {"source": "a calculated one from the Materials Project", "space_group": "P6_3/mmc", "cell": {"a": 3.764, "c": 12.905}, "sites": [["Ba", "2c", "1/3", "2/3", 0.25], ["Th", "2a", 0, 0, 0], ["N", "4f", "1/3", "2/3", 0.5976]]}}, "notes_on_the_results": {"notes": ["With a gap as narrow as this crystal's, r²SCAN can put the wrong valley lowest, as it does in Ge.", "Through its 6 N, Ba shares edges with 6 Ba and 6 Th, and corners with 6 Th. Through its 6 N, Th shares edges with 6 Ba and 6 Th, and corners with 6 Ba.", "No moments survive from a start with parallel spins.", "The band gap is indirect, from K to M. The least direct gap lies at M.", "At its size, the gap in r²SCAN is typically 20 to 40% too narrow, by our tests, and can be under half the real one."]}, "run_times": {"relaxation_and_ground_state": ["The learned potential PET-MAD, first guess at the structure, which DFT may not use (8 atoms): 15 s on 4 vCPUs (AMD EPYC).", "Our DFT code, r²SCAN single point, 4 runs (8 atoms): from 6 s (98 k-points) to 9 s (400 k-points) on 4 vCPUs, summing to 31 s.", "Our DFT code, r²SCAN relaxation (8 atoms, 192 k-points, 6 steps): 4 s on one H100 GPU.", "Our DFT code, r²SCAN single point with band energies (8 atoms, 192 k-points, bands at 91 k-points): 3 s on one H100 GPU.", "Our DFT code, r²SCAN single point with band energies (8 atoms, 192 k-points, bands at 14 k-points): 8 s on 4 vCPUs (Intel Xeon 6975P-C).", "Our DFT code, r²SCAN+SOC single point with band energies (8 atoms, 98 k-points, bands at 10 k-points): 12 s on 4 vCPUs (Intel Xeon 6975P-C).", "Together these used 4.4 vCPU-minutes and 6 s of an H100."]}}